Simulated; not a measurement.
{"series": "Guests making the same hops into vacancies of amorphous Cu₅₀Zr₅₀: hop 4, between sites of Cu", "what_changes": "the guest", "about": "These values are gathered from the members' own records, and the series may have further members that aren't given here. A pair of members is compared in the methods that have both. The methods disagree on it if two put it in opposite orders, each by more than any stated margin, and it's otherwise too close to tell if one is within that margin. Signs are counted likewise. A percentage is null where the mean size is within the margin. Agreement between methods doesn't show that they're right.", "quantities": [{"quantity": "the energy of putting the guest on that site, against both elements, in eV", "methods_and_checks": ["Plane-wave PAW DFT, on paths that a learned potential proposed, in cells of 100 to 120 atoms that learned potentials quenched. The other methods are single points on them, and PBEsol's and RPBE's are scaled to their own volumes. This missed its check. In 14 cases in glasses of metals alone, changes between guests in the main method's mean activation over the host's own atom were set against those in measured activation energies of diffusion (Hahn et al., 1987; Dörner and Mehrer, 1991; Sharma et al., 1994; Faupel et al., 2003). They were off by a mean of 0.28 eV, or 99% of their measured size, and 3 of the 6 over 0.3 eV had the right sign. No barrier, binding, substitution energy or vacancy's energy was checked by itself. Sites differ, and one guest's barriers in one host scatter by a median 60% of their mean."], "members": [{"member": "Li", "r²SCAN": 1.18, "PBEsol": 1.14, "RPBE": 1.04}, {"member": "B", "r²SCAN": -0.72, "PBEsol": -0.55, "RPBE": -0.48}, {"member": "Na", "r²SCAN": 3.02, "PBEsol": 3.06, "RPBE": 2.91}, {"member": "Mg", "r²SCAN": 1.43, "PBEsol": 1.47, "RPBE": 1.31}, {"member": "Al", "r²SCAN": -0.42, "PBEsol": -0.29, "RPBE": -0.37}, {"member": "Si", "r²SCAN": -1.57, "PBEsol": -1.6, "RPBE": -1.42}, {"member": "P", "r²SCAN": -2.76, "PBEsol": -2.54, "RPBE": -2.33}, {"member": "K", "r²SCAN": 5.08, "PBEsol": 4.98, "RPBE": 5.07}, {"member": "Ti", "r²SCAN": 1.2, "PBEsol": 1.14, "RPBE": 1.1}, {"member": "V", "r²SCAN": 1.06, "PBEsol": 1.18, "RPBE": 1.08}, {"member": "Cr"}, {"member": "Mn"}, {"member": "Fe"}, {"member": "Co"}, {"member": "Ni"}, {"member": "Zn", "r²SCAN": -0.12, "PBEsol": -0.07, "RPBE": -0.02}, {"member": "Ga", "r²SCAN": -0.89, "PBEsol": -0.81, "RPBE": -0.7}, {"member": "Ge", "r²SCAN": -1.42, "PBEsol": -1.4, "RPBE": -1.2}, {"member": "Y", "r²SCAN": 2.54, "PBEsol": 2.36, "RPBE": 2.32}, {"member": "Zr", "r²SCAN": 1.68, "PBEsol": 1.59, "RPBE": 1.52}, {"member": "Nb", "r²SCAN": 1.45, "PBEsol": 1.42, "RPBE": 1.3}, {"member": "Mo", "r²SCAN": 1.12, "PBEsol": 1.09, "RPBE": 0.98}, {"member": "Ru", "r²SCAN": -0.56, "PBEsol": -0.4, "RPBE": -0.52}, {"member": "Rh", "r²SCAN": -1.2, "PBEsol": -1.05, "RPBE": -1.13}, {"member": "Pd", "r²SCAN": -0.8, "PBEsol": -0.8, "RPBE": -0.8}, {"member": "Ag", "r²SCAN": 0.76, "PBEsol": 0.66, "RPBE": 0.71}, {"member": "In", "r²SCAN": 0.34, "PBEsol": 0.46, "RPBE": 0.55}, {"member": "Sn", "r²SCAN": -0.42, "PBEsol": -0.28, "RPBE": -0.23}, {"member": "Sb", "r²SCAN": -0.88, "PBEsol": -0.78, "RPBE": -0.67}, {"member": "La", "r²SCAN": 2.65, "PBEsol": 2.47, "RPBE": 2.52}, {"member": "Hf", "r²SCAN": 1.72, "PBEsol": 1.63, "RPBE": 1.59}, {"member": "Ta", "r²SCAN": 1.64, "PBEsol": 1.57, "RPBE": 1.47}, {"member": "W", "r²SCAN": 1.58, "PBEsol": 1.5, "RPBE": 1.39}, {"member": "Re", "r²SCAN": 0.48, "PBEsol": 0.58, "RPBE": 0.45}, {"member": "Ir", "r²SCAN": -1.5, "PBEsol": -1.24, "RPBE": -1.37}, {"member": "Pt", "r²SCAN": -1.8, "PBEsol": -1.58, "RPBE": -1.66}, {"member": "Au", "r²SCAN": -0.55, "PBEsol": -0.5, "RPBE": -0.49}]}, {"quantity": "the guest's binding to the vacancy, positive where they attract, in eV", "methods_and_checks": ["Plane-wave PAW DFT, on paths that a learned potential proposed, in cells of 100 to 120 atoms that learned potentials quenched. The other methods are single points on them, and PBEsol's and RPBE's are scaled to their own volumes. This missed its check. In 14 cases in glasses of metals alone, changes between guests in the main method's mean activation over the host's own atom were set against those in measured activation energies of diffusion (Hahn et al., 1987; Dörner and Mehrer, 1991; Sharma et al., 1994; Faupel et al., 2003). They were off by a mean of 0.28 eV, or 99% of their measured size, and 3 of the 6 over 0.3 eV had the right sign. No barrier, binding, substitution energy or vacancy's energy was checked by itself. Sites differ, and one guest's barriers in one host scatter by a median 60% of their mean."], "members": [{"member": "Li", "note": "The guest's places with and without the vacancy are 2.2 Å apart, so the difference between two sites would count as binding."}, {"member": "B", "note": "Beside the vacancy the guest led to an arrangement that is lower for the host's own atom too, and that gain would count as binding."}, {"member": "Na", "note": "The guest's places with and without the vacancy are 2.0 Å apart, so the difference between two sites would count as binding."}, {"member": "Mg", "note": "The guest's places with and without the vacancy are 2.1 Å apart, so the difference between two sites would count as binding."}, {"member": "Al", "note": "The guest's places with and without the vacancy are 2.2 Å apart, so the difference between two sites would count as binding."}, {"member": "Si", "RPBE": -0.13}, {"member": "P", "r²SCAN": -0.07, "PBEsol": 0.06, "RPBE": -0.05}, {"member": "K", "note": "The guest's places with and without the vacancy are 1.7 Å apart, so the difference between two sites might count as binding."}, {"member": "Ti", "note": "The guest's places with and without the vacancy are 1.8 Å apart, so the difference between two sites might count as binding."}, {"member": "V", "note": "The guest's places with and without the vacancy are 2.0 Å apart, so the difference between two sites would count as binding."}, {"member": "Cr"}, {"member": "Mn"}, {"member": "Fe"}, {"member": "Co"}, {"member": "Ni"}, {"member": "Zn", "note": "The guest's places with and without the vacancy are 2.2 Å apart, so the difference between two sites would count as binding."}, {"member": "Ga", "note": "The pair falls from its start with hardly any barrier, so that is no resting place."}, {"member": "Ge", "r²SCAN": 0.12, "PBEsol": 0.12}, {"member": "Y", "note": "The guest's places with and without the vacancy are 1.6 Å apart, so the difference between two sites might count as binding."}, {"member": "Zr", "note": "The guest's places with and without the vacancy are 1.6 Å apart, so the difference between two sites might count as binding."}, {"member": "Nb", "note": "The guest's places with and without the vacancy are 1.5 Å apart, so the difference between two sites might count as binding."}, {"member": "Mo", "note": "The guest's places with and without the vacancy are 1.3 Å apart, so the difference between two sites might count as binding."}, {"member": "Ru", "note": "The pair falls from its start with hardly any barrier, so that is no resting place."}, {"member": "Rh", "r²SCAN": 0.29, "PBEsol": 0.27, "RPBE": 0.21}, {"member": "Pd", "r²SCAN": 0.33, "PBEsol": 0.32, "RPBE": 0.26}, {"member": "Ag", "note": "The guest's places with and without the vacancy are 2.2 Å apart, so the difference between two sites would count as binding."}, {"member": "In", "note": "The guest's places with and without the vacancy are 2.0 Å apart, so the difference between two sites would count as binding."}, {"member": "Sn", "note": "The guest's places with and without the vacancy are 2.1 Å apart, so the difference between two sites would count as binding."}, {"member": "Sb", "note": "The pair falls from its start with hardly any barrier, so that is no resting place."}, {"member": "La", "note": "The guest's places with and without the vacancy are 1.8 Å apart, so the difference between two sites might count as binding."}, {"member": "Hf", "note": "The guest's places with and without the vacancy are 1.5 Å apart, so the difference between two sites might count as binding."}, {"member": "Ta", "note": "The guest's places with and without the vacancy are 1.6 Å apart, so the difference between two sites might count as binding."}, {"member": "W", "note": "The guest's places with and without the vacancy are 1.4 Å apart, so the difference between two sites might count as binding."}, {"member": "Re", "note": "The guest's places with and without the vacancy are 1.4 Å apart, so the difference between two sites might count as binding."}, {"member": "Ir", "r²SCAN": 0.3, "PBEsol": 0.28, "RPBE": 0.21}, {"member": "Pt", "r²SCAN": 0.32, "PBEsol": 0.33, "RPBE": 0.23}, {"member": "Au", "r²SCAN": 0.43, "PBEsol": 0.44, "RPBE": 0.37}]}, {"quantity": "the hop's barrier, in eV", "methods_and_checks": ["Plane-wave PAW DFT, on paths that a learned potential proposed, in cells of 100 to 120 atoms that learned potentials quenched. The other methods are single points on them, and PBEsol's and RPBE's are scaled to their own volumes. This missed its check. In 14 cases in glasses of metals alone, changes between guests in the main method's mean activation over the host's own atom were set against those in measured activation energies of diffusion (Hahn et al., 1987; Dörner and Mehrer, 1991; Sharma et al., 1994; Faupel et al., 2003). They were off by a mean of 0.28 eV, or 99% of their measured size, and 3 of the 6 over 0.3 eV had the right sign. No barrier, binding, substitution energy or vacancy's energy was checked by itself. Sites differ, and one guest's barriers in one host scatter by a median 60% of their mean."], "members": [{"member": "Li", "note": "From both sites the guest relaxed to within 1 Å of one place, so it makes no hop between them."}, {"member": "B", "note": "Its record lists a doubt.", "r²SCAN": 0.56, "PBEsol": 0.51, "RPBE": 0.44}, {"member": "Na", "note": "From both sites the guest relaxed to within 1 Å of one place, so it makes no hop between them."}, {"member": "Mg", "note": "From both sites the guest relaxed to within 1 Å of one place, so it makes no hop between them."}, {"member": "Al", "note": "From both sites the guest relaxed to within 1 Å of one place, so it makes no hop between them."}, {"member": "Si", "r²SCAN": 0.14, "PBEsol": 0.05, "RPBE": 0.12}, {"member": "P", "r²SCAN": 0.46, "PBEsol": 0.33, "RPBE": 0.41}, {"member": "K", "note": "From both sites the guest relaxed to within 1 Å of one place, so it makes no hop between them."}, {"member": "Ti", "note": "From both sites the guest relaxed to within 1 Å of one place, so it makes no hop between them."}, {"member": "V", "note": "From both sites the guest relaxed to within 1 Å of one place, so it makes no hop between them."}, {"member": "Cr"}, {"member": "Mn"}, {"member": "Fe"}, {"member": "Co"}, {"member": "Ni"}, {"member": "Cu", "r²SCAN": 0.12, "PBEsol": 0.07}, {"member": "Zn", "note": "From both sites the guest relaxed to within 1 Å of one place, so it makes no hop between them."}, {"member": "Ga", "note": "The guest hardly rests at its start, as its path rises by under 0.05 eV, on the band or in the single points."}, {"member": "Ge", "r²SCAN": 0.11, "PBEsol": 0.05, "RPBE": 0.06}, {"member": "Y", "note": "From both sites the guest relaxed to within 1 Å of one place, so it makes no hop between them."}, {"member": "Zr", "note": "From both sites the guest relaxed to within 1 Å of one place, so it makes no hop between them."}, {"member": "Nb", "note": "From both sites the guest relaxed to within 1 Å of one place, so it makes no hop between them."}, {"member": "Mo", "note": "From both sites the guest relaxed to within 1 Å of one place, so it makes no hop between them."}, {"member": "Ru", "note": "The guest hardly rests at its start, as its path rises by under 0.05 eV, on the band or in the single points."}, {"member": "Rh", "r²SCAN": 0.13, "PBEsol": 0.13, "RPBE": 0.1}, {"member": "Pd", "r²SCAN": 0.1, "PBEsol": 0.1, "RPBE": 0.06}, {"member": "Ag", "note": "From both sites the guest relaxed to within 1 Å of one place, so it makes no hop between them."}, {"member": "In", "note": "From both sites the guest relaxed to within 1 Å of one place, so it makes no hop between them."}, {"member": "Sn", "note": "From both sites the guest relaxed to within 1 Å of one place, so it makes no hop between them."}, {"member": "Sb", "note": "The guest hardly rests at its start, as its path rises by under 0.05 eV, on the band or in the single points."}, {"member": "La", "note": "From both sites the guest relaxed to within 1 Å of one place, so it makes no hop between them."}, {"member": "Hf", "note": "From both sites the guest relaxed to within 1 Å of one place, so it makes no hop between them."}, {"member": "Ta", "note": "From both sites the guest relaxed to within 1 Å of one place, so it makes no hop between them."}, {"member": "W", "note": "From both sites the guest relaxed to within 1 Å of one place, so it makes no hop between them."}, {"member": "Re", "note": "From both sites the guest relaxed to within 1 Å of one place, so it makes no hop between them."}, {"member": "Ir", "r²SCAN": 0.24, "PBEsol": 0.24, "RPBE": 0.22}, {"member": "Pt", "r²SCAN": 0.27, "PBEsol": 0.27, "RPBE": 0.21}, {"member": "Au", "r²SCAN": 0.1, "PBEsol": 0.07, "RPBE": 0.05}]}, {"quantity": "the energy of forming the vacancy beside the guest and making the hop, over that for the host's own atom, in eV", "methods_and_checks": ["Plane-wave PAW DFT, on paths that a learned potential proposed, in cells of 100 to 120 atoms that learned potentials quenched. The other methods are single points on them, and PBEsol's and RPBE's are scaled to their own volumes. This missed its check. In 14 cases in glasses of metals alone, changes between guests in the main method's mean activation over the host's own atom were set against those in measured activation energies of diffusion (Hahn et al., 1987; Dörner and Mehrer, 1991; Sharma et al., 1994; Faupel et al., 2003). They were off by a mean of 0.28 eV, or 99% of their measured size, and 3 of the 6 over 0.3 eV had the right sign. No barrier, binding, substitution energy or vacancy's energy was checked by itself. Sites differ, and one guest's barriers in one host scatter by a median 60% of their mean."], "members": [{"member": "Li", "note": "From both sites the guest relaxed to within 1 Å of one place, so it makes no hop between them."}, {"member": "B", "note": "Beside the vacancy the guest led to an arrangement that is lower for the host's own atom too, and that gain would count as binding."}, {"member": "Na", "note": "From both sites the guest relaxed to within 1 Å of one place, so it makes no hop between them."}, {"member": "Mg", "note": "From both sites the guest relaxed to within 1 Å of one place, so it makes no hop between them."}, {"member": "Al", "note": "From both sites the guest relaxed to within 1 Å of one place, so it makes no hop between them."}, {"member": "Si", "r²SCAN": 0.11, "PBEsol": 0.06, "RPBE": 0.16}, {"member": "P", "r²SCAN": 0.41, "PBEsol": 0.2, "RPBE": 0.37}, {"member": "K", "note": "From both sites the guest relaxed to within 1 Å of one place, so it makes no hop between them."}, {"member": "Ti", "note": "From both sites the guest relaxed to within 1 Å of one place, so it makes no hop between them."}, {"member": "V", "note": "From both sites the guest relaxed to within 1 Å of one place, so it makes no hop between them."}, {"member": "Cr"}, {"member": "Mn"}, {"member": "Fe"}, {"member": "Co"}, {"member": "Ni"}, {"member": "Zn", "note": "From both sites the guest relaxed to within 1 Å of one place, so it makes no hop between them."}, {"member": "Ga", "note": "The guest hardly rests at its start, as its path rises by under 0.05 eV, on the band or in the single points."}, {"member": "Ge", "r²SCAN": -0.13, "PBEsol": -0.14, "RPBE": -0.11}, {"member": "Y", "note": "From both sites the guest relaxed to within 1 Å of one place, so it makes no hop between them."}, {"member": "Zr", "note": "From both sites the guest relaxed to within 1 Å of one place, so it makes no hop between them."}, {"member": "Nb", "note": "From both sites the guest relaxed to within 1 Å of one place, so it makes no hop between them."}, {"member": "Mo", "note": "From both sites the guest relaxed to within 1 Å of one place, so it makes no hop between them."}, {"member": "Ru", "note": "The guest hardly rests at its start, as its path rises by under 0.05 eV, on the band or in the single points."}, {"member": "Rh", "r²SCAN": -0.28, "PBEsol": -0.2, "RPBE": -0.2}, {"member": "Pd", "r²SCAN": -0.34, "PBEsol": -0.28, "RPBE": -0.28}, {"member": "Ag", "note": "From both sites the guest relaxed to within 1 Å of one place, so it makes no hop between them."}, {"member": "In", "note": "From both sites the guest relaxed to within 1 Å of one place, so it makes no hop between them."}, {"member": "Sn", "note": "From both sites the guest relaxed to within 1 Å of one place, so it makes no hop between them."}, {"member": "Sb", "note": "The guest hardly rests at its start, as its path rises by under 0.05 eV, on the band or in the single points."}, {"member": "La", "note": "From both sites the guest relaxed to within 1 Å of one place, so it makes no hop between them."}, {"member": "Hf", "note": "From both sites the guest relaxed to within 1 Å of one place, so it makes no hop between them."}, {"member": "Ta", "note": "From both sites the guest relaxed to within 1 Å of one place, so it makes no hop between them."}, {"member": "W", "note": "From both sites the guest relaxed to within 1 Å of one place, so it makes no hop between them."}, {"member": "Re", "note": "From both sites the guest relaxed to within 1 Å of one place, so it makes no hop between them."}, {"member": "Ir", "r²SCAN": -0.17, "PBEsol": -0.11, "RPBE": -0.07}, {"member": "Pt", "r²SCAN": -0.17, "PBEsol": -0.13, "RPBE": -0.1}, {"member": "Au", "r²SCAN": -0.45, "PBEsol": -0.45, "RPBE": -0.4}]}]}